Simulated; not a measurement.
{"step": "Rh(Me-amd)(CO)2* → Rh(Me-amd)(CO)* + CO*", "covered_by": "CH3*, 10 in the cell, or 6.4 a nm²", "abbreviations": {"Me-amd": "N,N'-dimethylacetamidinate, C4H9N2"}, "face": "Rh(111)", "about": "Part of a network of reactions for the thermal atomic layer deposition of Rh on itself. The slab was cut from the crystal at rev-vdW-DF2's lattice (a = 3.811 Å), and is 6.6 Å thick, with its lowest 50% of atoms held. In rev-vdW-DF2's tests of this slab with Cl, CO and an adatom, a finer k-mesh than the energies' moved an energy of adsorption by up to 0.01 eV (0.6%), a wider cell (where the site was the same) by 0.04 eV (2.1%), and more held layers by 0.06 eV (3.0%), where the percentages are of those energies' mean size. The clean slab has no moment in rev-vdW-DF2, but r²SCAN+rVV10 has a magnetic state that is 3 meV an atom lower, which isn't used.", "method": "Plane-wave PAW DFT in our DFT code. rev-vdW-DF2 made the structures and vibrations, from starts that learned potentials proposed, and r²SCAN+rVV10, optB88-vdW and RPBE are single points on those structures. optB88-vdW is close kin to rev-vdW-DF2, so their agreement shows little. RPBE has no dispersion, so it binds large fragments too weakly, to the slab and to each other. A star marks what is adsorbed. Energies are electronic, with no zero-point energy unless they say so. PET-MAD ran with D3 dispersion. The slab is Rh100, with its lowest 50 atoms held, in a cell of 1.57 nm² by 27.5 Å, with a dipole correction. Its k-mesh is 2×2 shifted for structures and 3×3 for energies, which are extrapolated from a Gaussian smearing of 0.2 eV. Each energy had a search for lower electronic states. rev-vdW-DF2's also tested for a magnet, and the other methods have spin only where it found one. In a bond or a structure the slab's atoms are marked (s) and the layer's (l), and z is from the slab's highest atom under the layer alone. Atoms count as bonded within 1.22 times the sum of their covalent radii plus 0.1 Å, and hollows of different stacking aren't told apart. Wavenumbers are with the slab held still, so by the reduced mass the stretch of a bond to one of its atoms is too low, by up to about half where that atom is much the lighter. The layer is held still too, so the stretch of a heavy atom's bond to one of its light atoms can be several times too low. The layer's copies are spectators, and whatever the equation names is added to them. Every structure has that same count, which stay whole on the slab but are arranged anew, and its energy is taken against the layer alone, as its own search arranged it, which needn't be the lowest way. What is added can squeeze the spectators into the rest of a small cell, which can cost more than on a wide face at this coverage. Only a metal atom that is added, bare or in a complex, may bond to spectators, and not if one of its ligands is their like. Any other bond to one counts as another species, and so as another step. Whether such a layer would form, or last at a process's temperature, isn't tested here. Each reactant and product is at its lowest found, in a cell of its own with the whole layer. But Rh(Me-amd)(CO)2* was sought by landing the free molecule, so a lower form may lie behind a barrier. A path may pass through such a form, and the values still count from the given one.", "the_layer_alone_in_rev-vdW-DF2": {"copies_by_their_bonds": {"C to 1 Rh": 5, "C to 3 Rh": 5}}, "search": "The learned potential PET-MAD began 18 scans and 40 guesses with the bonds half made, tried tops in 64 further arrangements of the spectators, and refined the lowest. DFT tried 3 of its lowest paths, and a lower one may exist. Moves between sites, of the spectators too, are taken to be faster than the step.", "known_errors": ["Against 15 barriers of small molecules on Ru, Rh, Ir and NiAl, derived from measurements (three are those of functionals that match molecular beams, one of them RPBE), the mean absolute error was 0.41 eV (46% of the mean size) in rev-vdW-DF2, 0.50 (55%) in r²SCAN+rVV10, 0.35 (39%) in optB88-vdW and 0.16 (18%) in RPBE. On average rev-vdW-DF2 put the 7 from the gas 0.56 eV (77%) too low, the 5 splittings on the surface 0.29 eV (31%) too low and the 3 recombinations 0.28 eV (22%) too high. In rev-vdW-DF2, 29 differences between them of over 0.2 eV (0.87 on average) were 58% off, and 86% had the right sign. So rev-vdW-DF2 missed our pass mark (0.2 eV and 25%, with differences under 50% off and 85% right in sign). RPBE met it. Trends between faces are barely tested. No measured case had a halogen, a precursor or a large ligand, or was on Mo or a silicide.", "In all 26 whole reactions that were checked against tabulated enthalpies (of metal halides, carbonyls and RuO₄), all four methods put the way from the gaseous precursor to the film too far uphill, by a mean 1.6 to 1.9 eV a molecule (47% to 57% of the mean size). Their spread doesn't show this error, and how it's shared among the steps is unknown.", "That check is of clean faces. Among spectators only two values were checked, water's binding among O on Ru and CO's barrier to burning among O on Rh (with 0.44 of a layer, against the measured 0.5), and the mean absolute error was 0.18 eV (20% of the mean size) in rev-vdW-DF2, 0.33 (37%) in r²SCAN+rVV10, 0.18 (21%) in optB88-vdW and 0.27 (30%) in RPBE. These are too few for a pass.", "A lower arrangement may exist. A fragment that is no step's reactant has seldom had such a start.", "Of 161 random states and tops on covered faces, a search twice as long from another seed found one lower by over 0.1 eV for 29 (18%), by 1.12 eV at most, and only a higher one for 25. It found one for 1 of the 2 that had none.", "In 14 random cases with no spin in the narrower cells, VASP's r²SCAN+rVV10 gave the saddles' heights over their two ends within 0.008 eV of this program's on average (1.0% of their mean size), and 0.04 eV at worst."], "outcome": "The top is a saddle that was converged on DFT's forces, with a negative curvature along its mode. DFT relaxations from its two sides gave the structures before and after it. Those could stop at 0.05 eV/Å, so either may be a shelf and no true minimum.", "top_above_the_reactants_eV": {"covered": {"rev-vdW-DF2": 0.13, "r²SCAN+rVV10": 0.18, "optB88-vdW": 0.05, "RPBE": 0.17, "range": "0.13 eV, 98% of their mean size (0.13 eV without RPBE)"}}, "top_above_the_free_molecule_eV": {"covered": {"rev-vdW-DF2": -2.37, "r²SCAN+rVV10": -2.8, "optB88-vdW": -2.6, "RPBE": 0.18, "range": "2.98 eV, 150% of their mean size (0.43 eV without RPBE)", "signs": "differ, but only by RPBE's"}, "clean": {"rev-vdW-DF2": -3.36, "r²SCAN+rVV10": -3.95, "optB88-vdW": -3.3, "RPBE": -0.58}}, "rise_of_the_top_from_the_clean_face_eV": {"rev-vdW-DF2": 1.0, "r²SCAN+rVV10": 1.16, "optB88-vdW": 0.69, "RPBE": 0.76, "range": "0.47 eV, 52% of their mean size (0.47 eV without RPBE)", "signs": "agree"}, "rates": {"about": "By transition-state theory, at kT/h over the highest in free energy of the top and the two sides, with no tunnelling, diffusion or count of equivalent paths. Where two fragments meet, a constant is per site, and is to be multiplied by both coverages. The adsorbate's atoms vibrate harmonically on a rigid slab, with imaginary modes and those under 50 cm⁻¹ raised to that, which understates the entropy of what is loosely bound. They leave out the layer's own vibrations and the entropy of its arrangements. The products apart have no energy here, so no rise to them is counted.", "°C": [200, 300, 400], "forward": {"rev-vdW-DF2_zero_point_change_to_the_top_eV": -0.05, "rev-vdW-DF2_prefactor_over_the_top_at_300_°C_per_s": "6.6e+12", "log10_rate_constant_per_s": {"rev-vdW-DF2": [11.9, 12.1, 12.3], "r²SCAN+rVV10": [11.4, 11.7, 11.9], "optB88-vdW": [12.7, 12.8, 12.8], "RPBE": [11.5, 11.8, 12.0], "range": [1.3, 1.1, 0.9], "range_without_RPBE": [1.3, 1.1, 0.9]}}, "from_the_gas": {"about": "Of an ideal gas that is trapped at every collision, and then either leaves or takes this step, on 15 sites a nm². It assumes a free way to where the path begins, which may be a ready hole in the layer, so the real chance may be orders of magnitude lower.", "collisions_per_site_and_s_at_10_Pa": [5200.0, 4700.0, 4300.0], "log10_chance_per_collision_if_the_way_in_is_free": {"rev-vdW-DF2": [0.0, 0.0, 0.0], "r²SCAN+rVV10": [0.0, 0.0, 0.0], "optB88-vdW": [0.0, 0.0, 0.0], "RPBE": [-9.7, -9.3, -8.9], "range": [9.7, 9.3, 8.9], "range_without_RPBE": [0.0, 0.0, 0.0]}}}, "in_rev-vdW-DF2": {"apart": {"Rh(Me-amd)(CO)2*": "Rh to 3 Rh; C to 1 Rh (×2)"}, "along_the_path": {"before": {"eV_against_the_top_on_the_structures_mesh": 0.0, "parting_Rh1–C19_Å": 2.22, "bonded": "Rh to 3 Rh; C to 1 Rh; C to 2 Rh"}, "top": {"eV_against_the_top_on_the_structures_mesh": 0.0, "parting_Rh1–C19_Å": 2.35, "bonded": "Rh to 3 Rh; C to 1 Rh; C to 2 Rh"}, "after": {"eV_against_the_top_on_the_structures_mesh": -0.06, "parting_Rh1–C19_Å": 2.94, "bonded": "Rh to 3 Rh; C to 1 Rh; C to 3 Rh"}}, "at_the_top": {"bonds_to_the_slab_Å": {"Rh1–Rh(s)": [2.61, 2.64, 2.66], "C17–Rh(s)": [1.97], "C19–Rh(s)": [2.01, 2.06]}, "own_bonds_Å": {"Rh1–N6": 2.11, "C2–N6": 1.45, "Rh1–C7": 2.53, "N6–C7": 1.33, "C7–C8": 1.5, "Rh1–N12": 2.08, "C7–N12": 1.34, "N12–C13": 1.45, "Rh1–C17": 1.99, "C17–O18": 1.19, "Rh1–C19": 2.35, "C19–O20": 1.21}, "bader_charge_e": -0.43, "bader_charges_e": {"Rh1": 0.56, "C2": 0.35, "N6": -1.08, "C7": 1.02, "C8": 0.01, "N12": -1.07, "C13": 0.35, "C17": 0.8, "O18": -1.12, "C19": 0.69, "O20": -1.11}, "work_function_eV": {"the_layer_alone": 4.37, "with_it": 4.11}, "wavenumbers_cm-1": "20 45 61 79 84 91 112 117 128 138 149 182 200 205 211 234 246 257 263 340 348 369 384 423 455 498 542 549 571 786 927 1007 1042 1070 1084 1116 1132 1178 1344 1370 1386 1408 1415 1425 1432 1445 1451 1485 1518 1632 1755 2882 2898 2939 2947 2950 2964 3012 3052 3057", "to_the_nearest_spectators_Å": ["H4–H(l) 2.27", "O20–H(l) 2.33", "O20–H(l) 2.38"], "structure_Å": "Rh1 0.00 0.00 2.08; C2 0.20 2.04 4.72; H3 -0.25 1.62 5.64; H4 -0.57 2.64 4.23; H5 1.02 2.71 5.01; N6 0.67 1.01 3.81; C7 1.33 -0.06 4.23; C8 1.84 -0.27 5.62; H9 1.95 0.68 6.15; H10 2.81 -0.78 5.60; H11 1.14 -0.90 6.19; N12 1.45 -0.94 3.23; C13 1.76 -2.33 3.47; H14 0.88 -2.90 3.81; H15 2.56 -2.44 4.23; H16 2.12 -2.78 2.53; C17 -1.61 1.16 1.96; O18 -2.28 1.73 2.76; C19 -1.42 -1.78 1.51; O20 -1.64 -2.16 2.64; Rh(s) -0.12 -1.61 -0.01; Rh(s) -1.49 0.82 0.03; Rh(s) 1.21 0.73 -0.12; Rh(s) -2.78 -1.62 -0.03; H(l) -0.62 3.94 2.37; H(l) -1.03 -4.32 2.03; H(l) -3.49 -3.65 2.51"}}, "doubts": ["The barrier to getting through the layer from the gas has no estimate here, and may be what limits this step.", "Some of these results are doubtful; see the notes after them."], "notes_on_the_results": {"doubts": ["Rh(Me-amd)(CO)2* on the clean face has a ligand that touches its Rh only by another atom than the usual C, which is 2.60 Å away.", "On a rigid slab the saddle has no imaginary mode, so its lowest one is left out of the rates."]}, "run_times": ["a search for a fragment's layers with the learned potential PET-MAD (200 atoms): 8,396 s on 16 vCPUs (Intel Xeon).", "anneals by molecular dynamics, and relaxations with a learned potential, and not DFT (140 atoms): 121 s on one shared H100.", "relaxations with a learned potential, and not DFT (140 atoms): 2 s on one shared H100.", "rev-vdW-DF2 relaxation of a slab in our DFT code, 4 runs (140 atoms): 254 to 382 s each on 16 vCPUs (Intel Xeon).", "rev-vdW-DF2 single point on a slab in our DFT code, with a search for lower electronic states, 3 runs (140 atoms): 73 to 1,740 s each on 16 vCPUs (AMD EPYC, Intel Xeon).", "a search for a fragment's poses with the learned potential PET-MAD (120 atoms): 2,304 s on 16 vCPUs (AMD EPYC).", "a search for a step's saddles with the learned potential PET-MAD, 2 runs (120 to 160 atoms): 1,430 to 2,655 s each on 16 vCPUs (AMD EPYC).", "a search for a fragment's poses among spectators with the learned potential PET-MAD (160 atoms): 1,829 s on 16 vCPUs (Intel Xeon).", "rev-vdW-DF2 search for a saddle and its ends in our DFT code, with the learned potential PET-MAD choosing the steps (160 atoms): 2,835 s on 16 vCPUs (Intel Xeon).", "r²SCAN+rVV10 single point on a slab in our DFT code, with a search for lower electronic states, 2 runs (140 to 160 atoms): 561 to 782 s each on 16 vCPUs (AMD EPYC, Intel Xeon).", "optB88-vdW single point on a slab in our DFT code, with a search for lower electronic states, 2 runs (140 to 160 atoms): 244 to 286 s each on 16 vCPUs (Intel Xeon).", "RPBE single point on a slab in our DFT code, with a search for lower electronic states, 2 runs (140 to 160 atoms): 176 to 375 s each on 16 vCPUs (Intel Xeon).", "a run of our DFT code that needed more memory (160 atoms): 836 s on 16 vCPUs (Intel Xeon).", "rev-vdW-DF2 single point on a slab in our DFT code, with a search for lower electronic states (160 atoms): 537 s on 32 vCPUs (AMD EPYC).", "rev-vdW-DF2 force constants of an adsorbate by finite differences in our DFT code, 4 runs (160 atoms): 1,368 to 2,202 s each on 16 vCPUs (AMD EPYC, Intel Xeon)."]}